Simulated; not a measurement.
{"formula": "EuGe(BO3)2", "space_group": "R-3", "property": "effective masses", "method": {"name": "r²SCAN without spin–orbit coupling or phonons, as the bare bands' conductivity masses, averaged over each edge's carriers at 300 K", "program": "The DFT code and BoltzTraP2 26.3.1", "known_error": "We have no test on magnets or on bands as narrow as its holes', whose masses depend strongly on the functional, and whose real carriers often hop as small polarons."}, "notes": ["A carrier's mass is the harmonic mean over directions.", "The distance to the next band is the least at one k-point, among the states within 0.1 eV of the edge.", "The masses are averaged over magnetic domains.", "Spin–orbit coupling on its heavy atoms can change the masses markedly.", "The moments are held in their order, which a real crystal may have lost at 300 K. Another order, even of nearly the same energy, can halve or double a heavy mass.", "Values are capped at 50 mₑ. A heavier mass is only rough, and the interpolation's noise can make it far too light.", "r²SCAN puts europium's filled 4f states too high, so the holes here may be theirs where a real crystal's aren't.", "The remaining notes are on the crystal's structure and ground state.", "r²SCAN can make the volume of a compound of divalent Eu 5% too small.", "r²SCAN puts europium's filled 4f states too high, so the real gap may be much wider than r²SCAN's.", "r²SCAN can choose the wrong magnetic order, or give one to a crystal that really has none."], "caution": "Some of these results are doubtful; see the notes after them.", "values": {"electron_mass_mₑ": 0.81, "electron_masses_by_direction_mₑ": {"in the ab plane": 0.63, "along c": 1.9}, "electron_density_of_states_mass_mₑ": 0.83, "effective_density_of_conduction_states_at_300_K_per_cm3": 1.9e+19, "distance_to_the_next_conduction_band_of_its_spin_eV": 0.99, "hole_mass_mₑ": "over 50", "hole_masses_by_direction_mₑ": {"in the ab plane": "over 50", "along c": "over 50"}, "hole_density_of_states_mass_mₑ": "over 50", "distance_to_the_next_valence_band_of_its_spin_eV": 0.0}, "structure": {"cell": {"a": 4.782, "c": 16.37}, "sites": [["Eu", "3a", 0, 0, 0], ["Ge", "3b", 0, 0, 0.5], ["B", "6c", 0, 0, 0.2298], ["O", "18f", 0.0199, 0.4158, 0.9012]], "relaxed_in": "r²SCAN", "starting_structure": "a calculated one from the Open Quantum Materials Database"}, "ground_state": {"method": "r²SCAN", "program": "dft", "energy_above_hull_meV_per_atom": 46, "magnetic_order": "antiferromagnetic"}, "notes_on_the_results": {"notes": ["Holes: 770 mₑ in the ab plane and 560 along c, with a harmonic mean of 690. Their density-of-states mass, with all bands and valleys, is 73 mₑ. At the edge's own wavevector, the next band of its spin lies 0.01 eV lower. Among the states within 0.1 eV of the edge, that vertical distance falls to zero.", "The gap of these bands, 0.40 eV, is well under HSE06's, 2.43, so their edges may be other states than the real ones, or have other shapes.", "The magnetic cell is twice as large as the crystal's primitive cell. That folds the bands, so the next band can be the same one, brought from another wavevector.", "The remaining notes are on the crystal's structure and ground state.", "Going by its formulas, the lowest mixture of competing phases holds more trivalent Eu than the crystal does. r²SCAN binds that ion too weakly, and so puts the crystal too low against that mixture."]}, "run_times": {"this_property": ["r²SCAN single point with band energies, 5 runs (20 atoms, 216 k-points, spin-polarised): from 27 s (bands at 300 k-points) to 2.1 min (bands at 320 k-points) on 16 vCPUs, summing to 5.5 min.", "BoltzTraP2, band interpolation and Boltzmann transport (20 atoms, 16 bands, 666 irreducible k-points): 17 s on 4 vCPUs (AMD EPYC).", "Together these used 89 vCPU-minutes."]}}